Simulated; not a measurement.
{"formula": "Ca2Fe2O7", "space_group": "Imma", "property": "relaxed structure and formation energy", "method": {"name": "r²SCAN+U (U = 2.5 eV on Fe)", "program": "dft", "known_error": "On oxides and halides with a U in our tests, it missed measured formation enthalpies by 0.03 eV per atom and volumes by 1% on average. Its competing phases and elements may have used any of our builds. Put on one zero, their energies agreed within 0.13 meV per atom in nine of ten, but about one magnetic run in fifty ended in another state."}, "notes": ["A learned potential took the relaxation's first steps, and DFT finished it. No distortion of lower symmetry was looked for, except any that an order of spins or orbitals brings, so the crystal may be unstable against one.", "The hull is built from a list of measured and predicted phases of these elements, in the same method. Most of those were relaxed by a learned potential and then loosely by DFT, which in a few left the potential's cell as it was.", "The energies of the metals with a U, and of O₂, F₂ and Cl₂, each have a shift that is fitted to measured formation enthalpies.", "The states at the Fermi level are averaged over about 0.1 eV.", "A label such as Ca1 counts that element's sites, in the structure's order.", "The formation energy is relative to fcc Ca, Fe's fitted energy and O₂'s fitted energy.", "r²SCAN+U can choose the wrong magnetic order, or give one to a crystal that really has none."], "caution": "Some of these results are doubtful; see the notes after them.", "values": {"formation_energy_eV_per_atom": -1.893, "energy_above_hull_meV_per_atom": 135, "band_gap_eV": 0.0, "states_at_fermi_level_per_eV_per_atom": 0.17, "unenhanced_sommerfeld_coefficient_mJ_per_K2_per_mol_of_atoms": 0.39, "density_g_per_cm3": 4.16, "volume_Å3_per_atom": 11.04, "magnetic_order": "antiferromagnetic", "kind_of_order_is_decided_in_this_method": false, "net_moment_μB_per_formula_unit": 0.0, "dimensions_of_bonding": 3, "is_polar": false, "nearest_neighbours_Å": {"Fe–O": 1.81, "Ca–O": 2.19}, "neighbours": {"Ca1": "8 O (2 at 2.19, 4 at 2.42 and 2 at 2.67 Å) [CaO₈ hexagonal bipyramid]", "Ca2": "8 O (4 at 2.34 and 4 at 2.62 Å)", "Fe1 and Fe2": "6 O at 1.81 to 1.89 Å [FeO₆ octahedron, angles 83 to 97°]", "O1 and O3": "2 Fe at 1.86 to 1.89 Å (136 to 137° apart) and 2 Ca at 2.42 to 2.67 Å", "O2": "1 Fe at 1.81 Å and 3 Ca (1 at 2.19 and 2 at 2.34 Å)"}, "shortest_distances_of_other_pairs_Å": {"Ca–Ca": 3.48, "Ca–Fe": 3.48, "Fe–Fe": 3.48}, "lowest_mixture_of_other_formulas": [{"formula": "CaFeO3", "space_group": "Pnma", "share_of_atoms": 0.909, "formation_energy_eV_per_atom": -2.231, "structure_is_from": "the Materials Project"}, {"formula": "O2", "share_of_atoms": 0.091}], "energy_above_that_mixture_meV_per_atom": 135}, "structure": {"cell": {"a": 6.95, "b": 9.746, "c": 7.17}, "sites": [["Ca", "4a", 0, 0, 0], ["Ca", "4c", 0.25, 0.25, 0.25], ["Fe", "4b", 0, 0, 0.5], ["Fe", "4d", 0.25, 0.25, 0.75], ["O", "4e", 0, 0.25, 0.8482], ["O", "8h", 0, 0.091, 0.2796], ["O", "16j", 0.2032, 0.1192, 0.5666]], "relaxed_in": "r²SCAN+U (U = 2.5 eV on Fe)", "before_relaxation": {"source": "a guess, made by putting other elements into another crystal's structure, and relaxing or resizing it with learned potentials", "space_group": "Imma", "cell": {"a": 6.938, "b": 9.732, "c": 7.128}, "sites": [["Ca", "4a", 0, 0, 0], ["Ca", "4c", 0.25, 0.25, 0.25], ["Fe", "4b", 0, 0, 0.5], ["Fe", "4d", 0.25, 0.25, 0.75], ["O", "4e", 0, 0.25, 0.8488], ["O", "8h", 0, 0.0911, 0.2805], ["O", "16j", 0.2013, 0.119, 0.5696]]}}, "notes_on_the_results": {"notes": ["Through its 8 O, Ca1 shares edges with 4 Ca and 6 Fe, and corners with 2 Ca and 2 Fe. Through its 8 O, Ca2 shares edges with 6 Ca and 6 Fe. Through its 6 O, Fe1 shares edges with 6 Ca, and corners with 2 Ca and 4 Fe (Fe–O–Fe 137°). Through its 6 O, Fe2 shares edges with 6 Ca, and corners with 6 Fe (Fe–O–Fe 136 to 137°).", "Another structure of this formula, one built by analogy with a form of Ca₂Ru₂O₇, in space group Fd-3m, lies 10 meV per atom above the crystal.", "The relaxed crystal is itself among the listed phases, one built by analogy with a form of Ca₂Os₂O₇.", "The magnetic order is undecided, since the lowest states are too close to rank with confidence.", "In its magnetic order, a distortion shifts atoms by up to 0.02 Å, which is averaged out in the structure that is given.", "Occupations of the d shells' natural orbitals, out of 1 for each spin, with U = 2.5 eV on Fe: Fe1, majority 0.99 × 3, 0.73, 0.67 and minority 0.43, 0.39, 0.23 × 2, 0.17; Fe2, majority 0.99 × 3, 0.72 × 2 and minority 0.41 × 2, 0.23, 0.19, 0.16.", "The electrons with a U may settle in several states, and this is the lowest that a search found in this cell.", "The crystal comes out as a metal with its U, which suits insulators: a U favours moments, and an order of charges or orbitals that would open a gap can be missed."]}, "run_times": {"relaxation_and_ground_state": ["The learned potential PET-OMat, first guess at the structure, which DFT may not use (22 atoms): 11 s on 4 vCPUs (AMD EPYC).", "r²SCAN+U single point, 14 runs (22 atoms): from 13 s (24 k-points, spin-polarised, light settings) to 39 s (48 k-points, spin-polarised) on 4 vCPUs (AMD EPYC), summing to 5.1 min.", "r²SCAN+U single point, 22 runs (spin-polarised): from 9 s (22 atoms, 5×5×5 k-mesh, light settings) to 70 s (22 atoms, 7×7×7 k-mesh) on 16 vCPUs (AMD EPYC), summing to 9.4 min.", "r²SCAN+U search for the lowest filling of the orbitals, 2 runs (22 atoms, spin-polarised, light settings): 19 s (16 k-points) and 29 s (2×2×2 k-mesh) on 4 vCPUs (AMD EPYC).", "r²SCAN+U relaxation, 3 runs (22 atoms, spin-polarised): from 24 s (144 k-points, 6 steps) to 74 s (192 k-points, 5 steps) on 16 vCPUs (AMD EPYC), summing to 2.3 min.", "r²SCAN+U single point with band energies (22 atoms, 7×7×7 k-mesh, bands at 529 k-points, spin-polarised): 1.7 min on 16 vCPUs (AMD EPYC).", "Together these used 4.0 vCPU-hours."]}}